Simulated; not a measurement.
{"formula": "Y4PS3", "space_group": "I4/mmm", "property": "orbital make-up of the electronic states", "method": {"name": "r²SCAN, with Löwdin's projections of the states", "program": "our DFT code", "known_error": "In our tests on 61 crystals, our DFT code and VASP agreed within 0.05 eV on a centre and 1 point on a share nine times in ten, but another choice of orbitals often changes a share by 10 to 60% of itself, and typically moves a centre by 0.1 eV, or by 0.3 for an early metal's d and 0.7 for a metal's p."}, "notes": ["Our DFT code projects the states on free atoms' orbitals, made orthogonal by Löwdin's method, and our own script averages over energy, so counts and shares are approximate.", "A shell's centre is the mean energy of the middle 80% of its filled states, over all its element's atoms, and its marks are the means around their 10% and 90% points. Its count includes its share of the bonds, so a formally empty shell has one too.", "Energies are from the Fermi level, and states are counted down to −17 eV. A shell may have gaps between its marks, so its centre is a mean and needn't be a level. Weight in a distant band can pull a mark far out, and the centre too.", "Densities of states are of both spins, and are converged to about 5%, except beside narrow peaks and in dips. Those at the Fermi level are averaged over about 0.1 eV, so beside a steep edge they take in its tail.", "The rest of the states lies in shells that aren't named, such as most elements' outer s, or in no orbital, as between the atoms. Most metals' empty p shells aren't projected on, so their neighbours' counts and shares take in part of that weight.", "The d shell of Y is wide enough to take in part of the neighbours' states, so its weight in the filled states and at the Fermi level can be too high."], "values": {"filled_shells": {"Y 4d": {"electrons_per_atom": 2.1, "centre_eV": null, "lower_mark_eV": null, "upper_mark_eV": -0.4}, "P 3p": {"electrons_per_atom": 3.9, "centre_eV": -3.62, "lower_mark_eV": -4.9, "upper_mark_eV": -3.0}, "S 3p": {"electrons_per_atom": 4.7, "centre_eV": -5.46, "lower_mark_eV": -6.4, "upper_mark_eV": -4.5}}, "states_at_the_fermi_level_per_eV_per_atom": 0.37, "mean_states_per_eV_per_atom_in_ranges_from_the_fermi_level": {"−1.5 to 0 eV": 0.23, "−0.3 to 0 eV": 0.33, "0 to 0.3 eV": 0.4, "0 to 1.5 eV": 0.54}, "shares_at_the_fermi_level_percent": {"Y 4d": 83, "S 3p": 6, "P 3p": 3, "the rest": 8}, "states_at_the_fermi_level_per_eV_per_atom_of_its_element": {"Y 4d": 0.62, "P 3p": 0.084, "S 3p": 0.064}}, "structure": {"cell": {"a": 5.563, "c": 11.145}, "sites": [["Y", "4c", 0, 0.5, 0], ["Y", "4e", 0, 0, 0.2441], ["P", "2a", 0, 0, 0], ["S", "2b", 0, 0, 0.5], ["S", "4d", 0, 0.5, 0.25]], "relaxed_in": "r²SCAN", "starting_structure": "a calculated one from the Alexandria database"}, "ground_state": {"method": "r²SCAN", "program": "our DFT code", "energy_above_hull_meV_per_atom": 0, "magnetic_order": "none"}, "notes_on_the_results": {"notes": ["Part of Y 4d lies far down, among the s bands, which pull its lower mark down to −11.0 eV, and can pull its centre too, which comes out at −4.12 eV, so neither is given as a value.", "Within 1.5 eV of the Fermi level the density of states, per eV and atom and averaged over about 0.1 eV, is highest (0.72) at the upper end of that range. Within 1.5 eV of the Fermi level it is lowest (0.10) at the lower end of that range."]}, "run_times": {"this_property": ["Our DFT code, r²SCAN single point with density of states (8 atoms, 7×7×7 k-mesh, 13×13×13 k-mesh for the density of states): 15 s on 16 vCPUs (AMD EPYC)."]}}